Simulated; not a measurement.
{"formula": "La4FeSb2S10", "space_group": "Pbcm", "property": "a calculation that gave no result", "of": "relaxed structure and ground state", "method": {"name": "optB86b-vdW", "program": "VASP 6.6.1", "in_general": "The crystal is relaxed with density functional theory in VASP, a plane-wave PAW code, using optB86b-vdW, a nonlocal van der Waals functional, with spin. DFT starts from a learned potential's guess (PET-MAD or PET-OMat) where that lies near the starting structure, and from the starting structure too where the guess goes far. A few collinear magnetic orders are tried wherever a moment survives, and the relaxation keeps the starting symmetry unless such an order lowers it. All this is at 0 K, for perfectly ordered crystals, without zero-point energy, spin–orbit coupling or a Hubbard U. VASP gives the energies, forces and stresses, and our own optimiser moves the atoms and the cell, with the stress corrected for the finite cutoff."}, "notes": ["Its times may leave out other runs that it had begun."], "structure": {"relaxed_in": null, "starting_structure": "a measured one from the Crystallography Open Database", "before_relaxation": {"space_group": "Pbcm", "cell": {"a": 15.066, "b": 7.59, "c": 13.341}, "sites": [["La", "4c", 0.1226, 0.25, 0], ["La", "4c", 0.627, 0.25, 0], ["La", "4d", 0.1897, 0.6206, 0.25], ["La", "4d", 0.4372, 0.377, 0.25], ["Fe", "4c", 0.3756, 0.25, 0], ["Sb", "4d", 0.0354, 0.9549, 0.25], ["Sb", "4d", 0.2842, 0.0488, 0.25], ["S", "4d", 0.125, 0.2397, 0.25], ["S", "4d", 0.3734, 0.7597, 0.25], ["S", "8e", 0.0436, 0.5775, 0.1047], ["S", "8e", 0.2082, 0.5843, 0.6052], ["S", "8e", 0.2897, 0.0763, 0.6024], ["S", "8e", 0.4647, 0.0863, 0.1049]]}}, "notes_on_the_results": {"notes": ["It was stopped before it finished."]}, "run_times": {"this_calculation": ["The learned potential PET-OMat, first guess at the structure, which DFT may not use (68 atoms): 11 s on 4 vCPUs (AMD EPYC).", "VASP, optB86b-vdW single point (68 atoms, 4 k-points, spin-polarised, light settings): 38 min on 32 vCPUs (AMD EPYC).", "The learned potential PET-OMat, finite-difference Hessian to precondition DFT's relaxation, 2 runs (68 atoms): 14 to 20 s each on 4 vCPUs.", "VASP, optB86b-vdW relaxation (68 atoms, 12 k-points, spin-polarised, 4 steps): 6.8 h on 32 vCPUs (AMD EPYC).", "VASP, optB86b-vdW relaxation, unfinished (68 atoms, 16 k-points, spin-polarised): 10 h on 32 vCPUs (AMD EPYC).", "Together these used 557 vCPU-hours."]}}